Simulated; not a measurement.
{"formula": "FeCr2S4", "space_group": "C2/m", "property": "magnetocrystalline anisotropy and orbital moments", "method": {"name": "r²SCAN with spin–orbit coupling, by second variation with a local stand-in for r²SCAN's exchange–correlation kernel in the spins' response", "program": "dft", "known_error": "On insulators with first-row d³ or high-spin d⁵ ions in our tests, it missed the measured anisotropy by up to 0.35 meV per magnetic atom."}, "notes": ["These values belong to the calculated collinear order, which may well not be the real one, and another order would have others.", "The finest k-mesh has 3,072 points, with 75 empty bands and a smearing of 0.1 eV.", "In the calculated order, spins are opposed in all of the Cr–Fe pairs at 2.95 Å and in none of the Cr–Cr pairs at 3.38 Å. The real crystal's pattern can be another.", "An element's sites are numbered as they come in the structure.", "The remaining notes are on the crystal's structure and ground state.", "A real form can lie above another if it is made at high pressure or temperature. DFT can also misrank two forms, as r²SCAN puts rutile above anatase, and hcp Co above bcc.", "r²SCAN's large moments can open a gap in a chalcogenide or pnictide of Fe, Co or Ni that is really a metal, as FeSe is, though a real gap may also be over twice as wide.", "r²SCAN can choose the wrong magnetic order, or give one to a crystal that really has none."], "caution": "Some of these results are doubtful; see the notes after them.", "values": {"anisotropy_constant_MJ_per_m3": null}, "structure": {"cell": {"a": 12.849, "b": 3.458, "c": 6.03, "beta": 118.29}, "sites": [["Fe", "2a", 0, 0, 0], ["Cr", "4i", 0.2609, 0, 0.2715], ["S", "4i", 0.1299, 0, 0.4519], ["S", "4i", 0.366, 0, 0.0291]], "relaxed_in": "r²SCAN", "starting_structure": "a calculated one from the Materials Project"}, "ground_state": {"method": "r²SCAN", "program": "dft", "energy_above_hull_meV_per_atom": 30, "magnetic_order": "ferrimagnetic", "kind_of_order_is_decided_in_this_method": false}, "notes_on_the_results": {"notes": ["None of the figures below is given as a value, since r²SCAN loses the gap that the crystal has in its ground state.", "Spin–orbit coupling is added to the collinear state by second variation. In r²SCAN the spin moments within atomic spheres are Fe −3.40, Cr 2.70, S1 −0.12, S2 −0.13 μB. The net spin moment gives μ₀M = 0.20 T. The magnetic atoms are taken to be those of Fe and Cr.", "The easiest direction comes out as [0.10 0 1]. Spins along b cost 0.0043 meV per magnetic atom more, and along [1 0 0.61], the hardest, 0.0365. The barrier between the first two is K = 0.0176 MJ/m³, to within about 0.0186 from the k-points and their smearing.", "Orbital moments within atomic spheres, in second variation, with the spins along [0.10 0 1] and then along b, and positive where parallel to the atom's spin: Fe 0.055 and 0.048; Cr −0.017 and −0.017 μB.", "The remaining notes are on the crystal's structure and ground state.", "The crystal lies 30 meV per atom above another structure of this formula, a measured one (COD 9012149) in space group Fd-3m.", "The magnetic order is undecided, since the lowest states are too close to rank with confidence.", "The gap depends on the order: in r²SCAN and on the same k-points, another state, with opposed spins and no net moment, has a gap of 0.50 eV."]}, "run_times": {"this_property": ["r²SCAN single point with force-theorem magnetic anisotropy, 2 runs (7 atoms, 384 k-points, spin-polarised): 43 s and 2.0 min (3,072-point k-mesh for the non-self-consistent bands) on 16 vCPUs (AMD EPYC).", "pymatgen, Ewald sums of magnetic dipoles: 2 s on 4 vCPUs (AMD EPYC).", "Together these used 43 vCPU-minutes."]}}